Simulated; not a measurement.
{"formula": "C3H8NNaO6S", "space_group": "P2_1/c", "property": "Bader charges", "method": {"name": "r²SCAN+rVV10, with Bader's analysis of the density", "program": "our DFT code", "known_error": "In our tests on over 100 crystals, our DFT code's and VASP's mean charges of an element differed by 0.01 e in the median, and by about 0.3 e at most, in perchlorates, where our DFT code's match a calculation with all the electrons."}, "notes": ["Sites are numbered by element in the order of the structure's list, and are given only where an element's atoms differ by 0.05 e or more.", "A Bader charge is not an oxidation state: in a salt it's usually smaller, and in an alloy it also counts how the atoms share the space.", "Our own script averages the atoms' charges, and gives any maximum of the density on a bond between two like atoms of a non-metal or metalloid to those atoms.", "The remaining notes are on the crystal's structure and ground state.", "The gap in r²SCAN+rVV10 is typically 20 to 30% too narrow, by our tests."], "values": {"mean_charges_e": {"Na": 0.91, "C": 0.64, "O": -1.35, "N": -1.18, "H": 0.39, "S": 3.38}, "charges_of_unlike_sites_e": {"C1": 1.77, "C2": -0.16, "C3": 0.3, "O1": -1.28, "O2": -1.25, "O3": -1.42, "O4": -1.3, "O5": -1.43, "O6": -1.43, "H1": 0.62, "H2": 0.53, "H3": 0.09, "H4": 0.51, "H5": 0.62, "H6": 0.5, "H7": 0.11, "H8": 0.12}, "mean_basin_volumes_Å3": {"Na": 8.3, "C": 6.8, "O": 17.5, "N": 12.7, "H": 3.5, "S": 5.0}}, "structure": {"cell": {"a": 5.691, "b": 11.605, "c": 11.569, "beta": 109.22}, "sites": [["Na", "4e", 0.0476, 0.2479, 0.3246], ["C", "4e", 0.2112, 0.5045, 0.3136], ["C", "4e", 0.3973, 0.0092, 0.6424], ["C", "4e", 0.4327, 0.5332, 0.2719], ["O", "4e", 0.0153, 0.5592, 0.2591], ["O", "4e", 0.1939, 0.7373, 0.5392], ["O", "4e", 0.2293, 0.2158, 0.6688], ["O", "4e", 0.2384, 0.0692, 0.8965], ["O", "4e", 0.3305, 0.693, 0.806], ["O", "4e", 0.3605, 0.178, 0.492], ["N", "4e", 0.3289, 0.5053, 0.6383], ["H", "4e", 0.0688, 0.747, 0.4588], ["H", "4e", 0.1831, 0.0176, 0.1716], ["H", "4e", 0.2154, 0.5195, 0.0823], ["H", "4e", 0.3001, 0.0331, 0.054], ["H", "4e", 0.3476, 0.7345, 0.0297], ["H", "4e", 0.3192, 0.5928, 0.6218], ["H", "4e", 0.4417, 0.627, 0.2679], ["H", "4e", 0.4599, 0.0273, 0.3907], ["S", "4e", 0.4149, 0.1608, 0.6239]], "relaxed_in": "r²SCAN+rVV10", "starting_structure": "a measured one from the Crystallography Open Database"}, "ground_state": {"method": "r²SCAN+rVV10", "program": "our DFT code", "energy_above_hull_meV_per_atom": 89, "magnetic_order": "none"}, "run_times": {"this_property": ["Our DFT code, r²SCAN+rVV10 single point with Bader charges (80 atoms, 60 k-points): 68 s on 16 vCPUs (AMD EPYC)."]}}